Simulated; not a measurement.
{"formula": "Mn2FeMoO6", "space_group": "P1", "property": "surface energy and band edges", "of": {"face": "(1 0 -1)", "terminations": ["Fe, with O at 0.56 Å and O at 1.10 Å beneath it as cut", "O, with Mn at 0.37 Å and O at 0.64 Å beneath it as cut"]}, "method": {"name": "r²SCAN+U (U = 1.7 eV on Mn, 2.5 eV on Fe and 2.7 eV on Mo) on a slab", "program": "dft"}, "notes": ["The cut breaks 11.8 Fe–O (1.94 to 2.17 Å) and 11.8 Mn–O (2.06 to 2.39 Å) bonds per nm², for the two new faces together.", "The slab's two sides differ, so its energy and stress are their means, and any pair of numbers is in the order of the terminations.", "With a U, the d or f electrons at a face may have several states, and no other was sought.", "The slab is bare and stoichiometric. A learned potential (PET-OMat) chose its cut.", "The remaining notes are on the crystal's structure and ground state.", "The gap in r²SCAN+U may be too narrow, but a U on Mo or W can also open a gap in a crystal that is really a metal.", "r²SCAN+U can choose the wrong magnetic order, or give one to a crystal that really has none.", "With a U, an order of the d orbitals can distort a crystal far more than it really does."], "caution": "Some of these results are doubtful; see the notes after them.", "values": {"mean_surface_energy_J_per_m2": null, "ionisation_energy_eV": null, "electron_affinity_eV": null}, "structure": {"cell": {"a": 5.227, "b": 5.237, "c": 5.523, "alpha": 90.73, "beta": 118.04, "gamma": 119.35}, "sites": [["Mn", "1a", 0, 0, 0], ["Mn", "1a", 0.001, 0.4873, 0.5046], ["Fe", "1a", 0.4539, 0.2217, 0.6693], ["Mo", "1a", 0.4357, 0.7104, 0.1523], ["O", "1a", 0.2652, 0.3296, 0.8562], ["O", "1a", 0.2646, 0.428, 0.35], ["O", "1a", 0.5112, 0.071, 0.3602], ["O", "1a", 0.5166, 0.9303, 0.8625], ["O", "1a", 0.8862, 0.8158, 0.3556], ["O", "1a", 0.9313, 0.5858, 0.8676]], "relaxed_in": "r²SCAN+U (U = 1.7 eV on Mn, 2.5 eV on Fe and 2.7 eV on Mo)", "starting_structure": "a calculated one from the Open Quantum Materials Database", "slab": {"atoms": 50, "thickness_A": 21.6, "surface_cell": {"a": 5.24, "b": 5.54, "gamma": 61.6}}}, "ground_state": {"method": "r²SCAN+U", "program": "dft", "energy_above_hull_meV_per_atom": 68, "magnetic_order": "ferrimagnetic"}, "notes_on_the_results": {"notes": ["Those differ slightly, which adds to the error of any difference between the runs, and can by itself fail a check.", "As cut, the slab has an electric field inside, from a polar cut or from charge that passes between its sides, and it wasn't relaxed. Another termination of this face needn't have one. Such a field tilts a slab's levels, and makes its energy depend on its thickness. So its figures are unreliable, and none is given as a value.", "The remaining notes are on the crystal's structure and ground state.", "The crystal's relaxation began in space group R3 with 10 atoms in the primitive cell, and didn't keep that symmetry.", "In rougher runs, whose k-points may differ, another magnetic order lies only 3.7 meV per Mn or Fe or Mo atom above the one that is given, and has a gap in r²SCAN+U that is about 0.4 eV wider."], "on_the_method": {"known_error": "None applies, since it gives no value."}}, "run_times": {"this_property": ["The learned potential PET-OMat, first guess at the structure, which DFT may not use (10 atoms): 9 s on 4 vCPUs (AMD EPYC).", "The learned potential PET-OMat, screening and relaxations of candidate slabs, 3 runs (at most 96 atoms): from 2.0 min (1 face) to 4.8 min (15 faces) on 16 vCPUs, summing to 9.8 min.", "r²SCAN+U single point, 2 runs (50 atoms, 36 k-points, spin-polarised, cell with vacuum): 19 to 40 min each on 16 vCPUs.", "r²SCAN+U single point, 5 runs (spin-polarised, cell with vacuum): from 66 min (50 atoms, 110 k-points) to 2.1 h (100 atoms, 24 k-points) on 32 vCPUs (Intel Xeon), summing to 7.8 h.", "r²SCAN+U single point, 12 runs (spin-polarised): from 17 s (10 atoms, 288 k-points) to 12 min (50 atoms, 36 k-points, cell with vacuum) on 16 vCPUs, summing to 38 min.", "r²SCAN+U relaxation in a fixed cell (30 atoms, 25 k-points, spin-polarised, cell with vacuum, 14 steps): 24 min on 16 vCPUs (Intel Xeon).", "r²SCAN+U relaxation in a fixed cell, 4 runs (spin-polarised): from 2.2 min (10 atoms, 288 k-points, 7 steps) to 23 min (50 atoms, 49 k-points, cell with vacuum, 10 steps) on 16 vCPUs (Intel Xeon), summing to 38 min.", "r²SCAN+U single point with band energies, 2 runs (spin-polarised): 13 s (10 atoms, 210 k-points, bands at 1 k-point) and 10 min (50 atoms, 121 k-points, bands at 38 k-points, cell with vacuum) on 16 vCPUs.", "r²SCAN+U single point with band energies (10 atoms, 4×4×4 k-mesh, bands at 1 k-point, spin-polarised): 25 s on 4 vCPUs (Intel Xeon).", "HSE06 single point with band energies, 2 runs (10 atoms, 4×4×4 k-mesh, bands at 5 k-points, spin-polarised): 25 to 31 s each on 16 vCPUs (AMD EPYC).", "PBEsol+U single point, 2 runs (10 atoms, 3×3×3 k-mesh, spin-polarised): 7 to 11 s each on 4 vCPUs (Intel Xeon).", "PBEsol+U search for the lowest filling of the orbitals (10 atoms, 3×3×3 k-mesh, spin-polarised, light settings): 60 s on 4 vCPUs (Intel Xeon).", "HSE06 single point (30 atoms, 16 k-points, spin-polarised, cell with vacuum): 73 min on 16 vCPUs (AMD EPYC).", "r²SCAN+U single point, out of memory, 3 runs (spin-polarised, cell with vacuum): from 8 s (50 atoms, 110 k-points) to 44 s (100 atoms, 60 k-points) on 32 vCPUs (Intel Xeon), summing to 77 s.", "r²SCAN+U single point, with its SCF unconverged, 3 runs (spin-polarised, cell with vacuum): from 1.8 h (50 atoms, 110 k-points) to 4.5 h (100 atoms, 60 k-points) on 32 vCPUs (Intel Xeon), summing to 9.3 h.", "Together these used 615 vCPU-hours.", "These runs were for 5 cuts of its faces together."]}}